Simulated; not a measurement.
{"formula": "HgCdSe2", "space_group": "Cm", "property": "effective masses", "method": {"name": "r²SCAN+rVV10 without spin–orbit coupling or phonons, as the bare bands' conductivity masses, averaged over each edge's carriers at 300 K", "program": "The DFT code and BoltzTraP2 26.3.1"}, "notes": ["A carrier's mass is the harmonic mean over directions.", "The distance to the next band is the least at one k-point, among the states within 0.1 eV of the edge.", "A density-of-states mass gives the effective density of states at 300 K, and can lie under the conductivity mass where a band isn't parabolic.", "Spin–orbit coupling on its heavy atoms can change the masses markedly.", "The remaining notes are on the crystal's structure and ground state.", "The ground state's two gaps alone don't show whether spin–orbit coupling has inverted the bands."], "caution": "Some of these results are doubtful; see the notes after them.", "structure": {"cell": {"a": 16.008, "b": 4.331, "c": 7.487, "beta": 117.76}, "sites": [["Hg", "2a", 0, 0, 0], ["Hg", "2a", 0.249, 0, 0.5837], ["Cd", "2a", 0.4988, 0, 0.4993], ["Cd", "2a", 0.7498, 0, 0.0858], ["Se", "2a", 0.0607, 0, 0.3967], ["Se", "2a", 0.312, 0, 0.3114], ["Se", "2a", 0.563, 0, 0.8946], ["Se", "2a", 0.8118, 0, 0.8143]], "relaxed_in": "r²SCAN+rVV10", "starting_structure": "a calculated one from the Alexandria database"}, "values": {"electron_mass_mₑ": 0.035, "electron_masses_by_direction_mₑ": {"along b": 0.033, "at 6° from the normal to the ab plane": 0.034, "at 6° from a": 0.037}, "electron_density_of_states_mass_mₑ": 0.028, "effective_density_of_conduction_states_at_300_K_per_cm3": 1.2e+17, "conduction_bottom_at": "Γ", "distance_to_the_next_conduction_band_eV": 1.46, "hole_mass_mₑ": 0.96, "hole_masses_by_direction_mₑ": {"along b": 0.8, "at 5° from c": 0.93, "at 5° from the normal to the bc plane": 1.3}, "hole_density_of_states_mass_mₑ": 1.2, "effective_density_of_valence_states_at_300_K_per_cm3": 3.4e+19, "valence_top_at": "Γ", "distance_to_the_next_valence_band_eV": 0.0}, "ground_state": {"method": "r²SCAN+rVV10", "program": "dft", "energy_above_hull_meV_per_atom": 19, "magnetic_order": "none"}, "notes_on_the_results": {"notes": ["The gap of these bands, 0.17 eV, is well under HSE06's with spin–orbit coupling, 0.54, so a light band's mass is probably too light.", "The remaining notes are on the crystal's structure and ground state.", "In r²SCAN+rVV10, a gap as narrow as this crystal's is often half the real one, or less."], "on_the_method": {"known_error": "These bands' gap is far from HSE06's, which our tests don't cover, and a light band's mass can then be off by a factor of two or more."}}, "run_times": {"this_property": ["r²SCAN+rVV10 single point with band energies, 6 runs (8 atoms, 120 k-points): from 15 s (bands at 72 k-points) to 30 s (bands at 320 k-points) on 16 vCPUs (AMD EPYC), summing to 2.2 min.", "BoltzTraP2, band interpolation and Boltzmann transport (8 atoms, 5 bands, 591 irreducible k-points): 27 s on 4 vCPUs (AMD EPYC).", "Together these used 37 vCPU-minutes."]}}